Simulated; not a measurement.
{"formula": "LiSb3O4I2", "space_group": "Amm2", "property": "orbital make-up of the electronic states", "method": {"name": "r²SCAN, with Löwdin's projections of the states", "program": "our DFT code", "known_error": "In our tests on 61 crystals, our DFT code and VASP agreed within 0.05 eV on a centre and 1 point on a share nine times in ten, but another choice of orbitals often changes a share by 10 to 60% of itself, and typically moves a centre by 0.1 eV, or by 0.3 for an early metal's d and 0.7 for a metal's p."}, "notes": ["Our DFT code projects the states on free atoms' orbitals, made orthogonal by Löwdin's method, and our own script averages over energy, so counts and shares are approximate.", "A shell's centre is the mean energy of the middle 80% of its filled states, over all its element's atoms, and its marks are the means around their 10% and 90% points. Its count includes its share of the bonds, so a formally empty shell has one too.", "What a shell has below the lowest energy that is counted, as in the 2s bands of N, O and F, is left out, so its count can be short.", "Energies are from the valence-band top, and states are counted down to −12 eV, or −17 for Sb 5s. A shell may have gaps between its marks, so its centre is a mean and needn't be a level. Weight in a distant band can pull a mark far out, and the centre too.", "The shares of the highest filled and the lowest empty state are means over any states that are degenerate with them. Those within 0.3 eV can differ, since a flatter band nearby can outweigh that state.", "The rest of the states lies in shells that aren't named, such as most elements' outer s, or in no orbital, as between the atoms. Most metals' empty p shells aren't projected on, so their neighbours' counts and shares take in part of that weight.", "These states are calculated without spin–orbit coupling, which would split I 5p and Sb 5p.", "The remaining notes are on the crystal's structure and ground state.", "The gap in r²SCAN is typically 20 to 30% too narrow, by our tests.", "With spin–orbit coupling a gap in r²SCAN is usually too narrow, so it needn't be nearer the real one than the gap without."], "values": {"filled_shells": {"Sb 5s": {"electrons_per_atom": 1.7, "centre_eV": -7.34, "lower_mark_eV": -10.3, "upper_mark_eV": -1.0}, "Sb 5p": {"electrons_per_atom": 1.6, "centre_eV": -4.61, "lower_mark_eV": -6.6, "upper_mark_eV": -1.8}, "O 2p": {"electrons_per_atom": 5.0, "centre_eV": -4.42, "lower_mark_eV": -8.0, "upper_mark_eV": -2.2}, "I 5p": {"electrons_per_atom": 5.4, "centre_eV": -1.7, "lower_mark_eV": -3.9, "upper_mark_eV": -0.4}}, "shares_within_0.3_eV_of_the_valence_band_top_percent": {"I 5p": 84, "O 2p": 7, "Sb 5s": 6, "Sb 5p": 2, "the rest": 1}, "shares_within_0.3_eV_of_the_conduction_band_bottom_percent": {"Sb 5p": 73, "I 5p": 7, "O 2p": 2, "Sb 5s": 2, "the rest": 16}, "shares_of_the_highest_filled_state_percent": {"I 5p": 98, "O 2p": 1, "Sb 5s": 1, "the rest": 1}, "shares_of_the_lowest_empty_state_percent": {"Sb 5p": 75, "I 5p": 4, "Sb 5s": 2, "O 2p": 2, "the rest": 17}}, "structure": {"cell": {"a": 5.427, "b": 5.447, "c": 13.203}, "sites": [["Li", "2a", 0, 0, 0], ["Sb", "2a", 0, 0, 0.3638], ["Sb", "2b", 0.5, 0, 0.5259], ["Sb", "2b", 0.5, 0, 0.8654], ["O", "8f", 0.2572, 0.2416, 0.4445], ["I", "2a", 0, 0, 0.7069], ["I", "2b", 0.5, 0, 0.1923]], "relaxed_in": "r²SCAN", "starting_structure": "a calculated one, made by putting other elements into a structure from the Materials Project or the Crystallography Open Database and relaxing it with the learned potential PET-OMat"}, "ground_state": {"method": "r²SCAN", "program": "our DFT code", "energy_above_hull_meV_per_atom": 62, "magnetic_order": "none"}, "run_times": {"this_property": ["Our DFT code, r²SCAN single point with density of states (10 atoms, 5×5×5 k-mesh, 1,210-point k-mesh for the density of states): 39 s on 16 vCPUs (Intel Xeon)."]}}